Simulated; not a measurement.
{"material": "amorphous Al₅₆Nb₄₄ oxide", "nominal_atomic_percent": {"Al": 19.05, "Nb": 14.97, "O": 65.99}, "how_its_cells_were_made": "The learned potential PET-MAD-S 1.6 cooled 6 melts of about 100 atoms (starting temperature 3100 to 4000 K) at 67 to 87 K/ps, with its pressure corrected to DFT's, to 45% of their starting temperature, and then to 300 K in a few ps. VASP, in r²SCAN+rVV10 without spin, then relaxed each glass's atoms and volume at 0 K. Springs kept the hot anions from pairing. So fast a quench leaves more disorder than a real glass has, and the composition may really crystallise or unmix.", "cell": "Number 4 of 6. One cell's values scatter about the glass's.", "atoms_in_the_cell": {"Al": 19, "Nb": 15, "O": 66}, "structure": {"method": "A learned potential's quench, last relaxed in r²SCAN+rVV10 by our DFT code.", "cubic_cell_side_angstrom": 10.599, "positions_angstrom": {"Al": [[7.81, 5.02, 5.03], [8.97, 4.69, 9.77], [3.43, 4.77, 1.32], [1.58, 8.99, 6.72], [7.36, 7.84, 3.84], [4.86, 5.72, 4.23], [3.35, 4.01, 6.44], [0.7, 0.79, 8.0], [4.43, 7.0, 7.12], [4.28, 1.97, 8.11], [0.58, 0.2, 4.79], [7.91, 5.22, 2.06], [6.39, 4.4, 7.84], [1.51, 1.02, 2.43], [10.46, 7.95, 4.29], [2.93, 1.5, 5.48], [5.68, 2.77, 4.41], [1.04, 8.97, 10.04], [8.09, 10.45, 4.63]], "Nb": [[8.26, 1.24, 9.64], [9.06, 7.24, 7.3], [4.59, 9.04, 4.88], [3.45, 7.7, 1.71], [0.78, 2.98, 10.56], [0.15, 6.5, 0.89], [0.36, 4.67, 4.3], [8.62, 2.23, 6.32], [7.52, 1.91, 2.42], [5.99, 6.09, 10.15], [9.75, 9.57, 1.71], [2.39, 5.74, 9.32], [6.51, 9.94, 7.53], [6.73, 9.15, 0.57], [4.56, 1.57, 1.06]], "O": [[2.31, 4.78, 7.81], [8.87, 8.74, 4.44], [7.3, 1.99, 4.61], [0.67, 2.35, 1.69], [9.66, 0.44, 8.83], [1.87, 4.15, 5.16], [0.35, 5.11, 2.47], [3.52, 8.65, 3.3], [8.38, 10.28, 0.45], [4.9, 3.54, 7.64], [10.2, 2.25, 7.16], [6.72, 10.34, 9.39], [2.17, 6.2, 1.1], [0.11, 6.35, 4.93], [7.15, 4.55, 9.48], [4.15, 5.64, 5.88], [1.42, 0.3, 6.41], [7.98, 6.55, 5.93], [9.56, 0.86, 5.09], [3.0, 0.78, 1.61], [0.39, 10.33, 0.56], [6.17, 4.49, 4.28], [7.49, 3.97, 6.53], [1.76, 1.42, 4.14], [6.98, 7.67, 9.94], [7.57, 2.04, 8.11], [0.99, 9.05, 4.96], [4.18, 5.5, 10.39], [0.17, 7.88, 7.04], [9.35, 2.91, 10.09], [6.41, 5.42, 1.23], [0.27, 4.87, 10.11], [4.01, 0.13, 5.04], [8.34, 3.55, 2.43], [7.0, 1.92, 0.62], [8.09, 8.69, 7.85], [5.51, 10.34, 1.25], [2.86, 2.25, 7.09], [5.1, 0.55, 7.47], [5.74, 6.05, 8.09], [10.0, 8.18, 0.23], [3.25, 8.29, 6.18], [5.68, 1.81, 2.88], [1.03, 7.12, 9.69], [4.35, 1.75, 9.85], [6.48, 9.55, 4.41], [5.1, 7.78, 0.85], [2.41, 3.94, 0.01], [9.32, 3.88, 4.97], [8.08, 6.13, 3.52], [8.43, 0.3, 2.84], [5.56, 8.46, 6.77], [7.68, 8.42, 2.06], [1.4, 9.69, 8.48], [10.56, 7.8, 2.5], [8.96, 5.69, 0.72], [3.88, 5.82, 2.74], [0.32, 10.43, 2.99], [9.16, 5.8, 8.43], [1.31, 1.77, 9.34], [4.21, 3.28, 1.69], [4.11, 2.86, 5.08], [3.39, 7.11, 8.55], [5.67, 7.27, 4.21], [2.42, 8.72, 0.62], [7.68, 0.27, 6.39]]}}, "density": {"method": "The volume that VASP's r²SCAN+rVV10 gave after the learned potential's quench.", "known_error": "It was 4% from the measured density (root mean square) in 45 oxide glasses and dense films.", "g_per_cm3": 4.13}, "thermal_conductivity": {"method": "Calculated by the harmonic theory of Allen and Feldman, in r²SCAN+rVV10 without spin, by our plane-wave PAW DFT code. That relaxed the cell's atoms again at its volume, to 0.003 eV/Å, and found its force constants by perturbation theory, at 500 eV and Γ. They were interpolated to 4×4×4 wavevectors, with the long-ranged forces of the Born charges. A mode's diffusivity sums its couplings to the others by the heat flux, and we gave that sum's delta function a Gaussian's standard deviation of 1.3 meV, which is four spacings of the lower half of the modes. The modes have Bose–Einstein statistics, and the structure is frozen at every temperature. Anharmonicity, the long free paths of sound waves, any electrons' heat and a film's interfaces are left out.", "known_error": "It usually reads low, and it failed its check on films. For about 55 bulk oxide glasses at room temperature, it gave a median 0.8 of the measured value, and 0.65 to 1.1 for eight in ten. About a quarter of those were measured as diffusivities, which we multiplied by our own heat capacities. For 19 oxide and nitride films the median was 0.8 too, but that range was 0.5 to 1.6, and it predicted the changes between one laboratory's films no better than assuming none. In–Zn and In–Ga–Zn oxides read 0.45 to 0.75, and no oxide of Hf or Zr could be checked. Other temperatures are nearly unchecked, and the cold values can be much lower still, as Si₃N₄'s was at 100 K.", "at_300_k_w_per_m_k": 1.09, "along_x_y_and_z_at_300_k_w_per_m_k": [0.997, 1.13, 1.14], "by_temperature_w_per_m_k": {"100 K": 0.483, "150 K": 0.71, "200 K": 0.877, "250 K": 0.999, "300 K": 1.09, "400 K": 1.21, "500 K": 1.27, "600 K": 1.31}}, "dielectric_response": {"method": "Perturbation theory in r²SCAN+rVV10 by our DFT code, on a shifted 2×2×2 mesh, with the ions' part from the harmonic modes at Γ. One soft mode can dominate that part in a cell.", "known_error": "These weren't themselves checked against measurements. In 356 oxide cells both constants were a median 2% above those of a method in VASP, whose static constant erred by about 25% against measured oxides. That one was 1.6 to 1.8 times too high for five of nine films with much La or Zr, and only 0.4 to 0.6 of the four highest measured constants, those of Nb₂O₅, SrTa₂O₆, LaLuO₃ and a bismuth borate.", "electronic_dielectric_constant": 3.85, "static_dielectric_constant": 13.4, "mean_born_charges_e": {"Al": 3.2, "Nb": 5.32, "O": -2.13}}, "run_times": ["r²SCAN+rVV10 relaxation, perturbation theory with a field and Allen–Feldman sums in our DFT code (100 atoms): 464 s on 16 vCPUs (AMD EPYC)."]}